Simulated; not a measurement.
{"formula": "BaAu2SnSe3S", "space_group": "P1", "property": "Mössbauer parameters", "of": {"nucleus": "197Au"}, "method": {"name": "r²SCAN+rVV10", "program": "dft", "known_error": "Those of linear gold(I) were 11 to 38% too small, and those of square-planar gold(III) up to 1.9 mm/s off, most of all where the measured one is near zero."}, "notes": ["Spin–orbit coupling is left out, which can move the gradients at and beside Au and Sn. In our tests it moved some heavy elements' by next to nothing, and Bi's in Bi₂Se₃ by over half."], "caution": "The crystal's structure or ground state is in some doubt; see the notes after the results.", "values": {"sites": {"Au1": {"isomer_shift_mm_per_s": null, "quadrupole_splitting_mm_per_s": -4.39, "Vzz_1e21_V_per_m2": -41.3, "asymmetry": 0.08, "Vzz_axis": "towards a neighbouring Se"}, "Au2": {"isomer_shift_mm_per_s": null, "quadrupole_splitting_mm_per_s": -4.5, "Vzz_1e21_V_per_m2": -42.4, "asymmetry": 0.06, "Vzz_axis": "along its bonds to S and Se"}}}, "structure": {"cell": {"a": 6.632, "b": 6.685, "c": 6.706, "alpha": 103.27, "beta": 119.15, "gamma": 106.07}, "sites": [["Ba", "1a", 0, 0, 0], ["Au", "1a", 0.4979, 0.6773, 0.1761], ["Au", "1a", 0.5022, 0.3133, 0.837], ["Sn", "1a", 0.9932, 0.4906, 0.4942], ["Se", "1a", 0.0248, 0.4917, 0.8902], ["Se", "1a", 0.3996, 0.4912, 0.5414], ["Se", "1a", 0.9714, 0.8594, 0.4651], ["S", "1a", 0.6154, 0.1457, 0.1185]], "relaxed_in": "r²SCAN+rVV10", "starting_structure": "a calculated one from the Open Quantum Materials Database"}, "ground_state": {"method": "r²SCAN+rVV10", "program": "dft", "energy_above_hull_meV_per_atom": 27, "magnetic_order": "none"}, "notes_on_the_results": {"notes": ["The parameters are for atoms at rest. Velocities are for the γ ray of 77.3 keV. The splitting has the sign of eQVzz, for the ground level's tabulated quadrupole moment Q of +547 mb (Stone, IAEA, INDC(NDS)-0833, 2021). A site's number counts its element's sites in the structure's order.", "At Au1 the isomer shift comes out as +1.72 mm/s.", "At Au2 the isomer shift comes out as +1.63 mm/s.", "By Löwdin's projections in the DFT code, Au1's d orbitals hold 9.72 electrons, and dxy + dx²−y² − (dxz + dyz)/2 − dz² is +0.18, with z along the axis of Vzz; Au2's d orbitals hold 9.70 electrons, and dxy + dx²−y² − (dxz + dyz)/2 − dz² is +0.20, with z along the axis of Vzz. These counts move charge from anions to cations, so they compare only between sites with like neighbours, and to about 0.03 electron. A positive imbalance makes Vzz more positive, but uneven p orbitals, which aren't counted, often outweigh it.", "The isomer shift is against a source in Pt, from the density at the nucleus by a straight line that is fitted to the measured shifts of 12 sites. It misses those by nearly a fifth of their range, so the shift isn't given as a value.", "The remaining notes are on the crystal's structure and ground state.", "At its size, the gap in r²SCAN+rVV10 is typically 20 to 40% too narrow, by our tests, and can be under half the real one."]}, "run_times": {"this_property": ["r²SCAN+rVV10 single point with electric field gradients (8 atoms, 6×6×6 k-mesh): 79 s on 4 vCPUs (Intel Xeon).", "r²SCAN+rVV10 single point (8 atoms, 6×6×6 k-mesh): 25 s on 16 vCPUs (AMD EPYC).", "Together these used 12 vCPU-minutes."]}}